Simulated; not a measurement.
{"formula": "Li7TaO6", "space_group": "R3", "property": "piezoelectric response", "method": {"name": "r²SCAN, from the Berry phases and stresses of strained cells, the Born charges and the vibrations at Γ, at 0 K", "program": "dft", "known_error": "In our tests of r²SCAN on three crystals like wurtzite, d₃₃ was 2 to 20% from the measured one, and a soft crystal's coefficients, or those whose electrons' and atoms' parts largely cancel, can be much further off."}, "notes": ["The coefficients are the independent ones of one domain, in Voigt's notation, with x along a and y in the plane of a and b. e is for a held strain, and d for a free crystal.", "The values leave out spin–orbit coupling.", "The remaining notes are on the crystal's structure and ground state.", "In a wide-gap oxide of Ti, V, Nb, Ta, Mo or W, the gap in r²SCAN is typically 0 to 15% below the measured edge of absorption, by our tests."], "caution": "Some of these results are doubtful; see the notes after them.", "structure": {"cell": {"a": 5.516, "c": 14.576}, "sites": [["Li", "3a", 0, 0, 0], ["Li", "9b", 0.0061, 0.3893, 0.4619], ["Li", "9b", 0.0161, 0.729, 0.5641], ["Ta", "3a", 0, 0, 0.3476], ["O", "9b", 0.0487, 0.6766, 0.095], ["O", "9b", 0.0556, 0.3538, 0.9322]], "relaxed_in": "r²SCAN", "starting_structure": "a calculated one from the Materials Project"}, "values": {"largest_longitudinal_e_C_per_m2": 0.64, "largest_longitudinal_d_pC_per_N": 6.4, "largest_shear_d_pC_per_N": 12.3, "size_of_hydrostatic_d_pC_per_N": 1.0, "largest_longitudinal_g_mV_m_per_N": 58.8, "largest_thickness_coupling_k2_percent": 2.4, "largest_shear_thickness_coupling_k2_percent": 6.8, "largest_clamped_film_e31f_C_per_m2": 0.81, "largest_harvesting_figure_GPa": 6.3, "e_C_per_m2": {"e11": 0.34, "e14": 0.04, "e15": -0.27, "e22": -0.41, "e31": -0.12, "e33": -0.06}, "d_pC_per_N": {"d11": 3.6, "d14": 0.9, "d15": -5.3, "d22": -4.3, "d31": -0.5, "d33": 0.0}, "elastic_constants_GPa": {"C11": 173, "C12": 62.8, "C13": 66.7, "C33": 194, "C44": 82.0, "C14": 9.5, "C15": 11.5}}, "ground_state": {"method": "r²SCAN", "program": "dft", "energy_above_hull_meV_per_atom": 35, "magnetic_order": "none"}, "notes_on_the_results": {"notes": ["The longitudinal e is largest in size along (x, y, z) = (0.22, 0.92, 0.32), at −0.64 C/m². Of that, +0.02 comes from the electrons with the atoms held, and −0.66 from the atoms' shifts, to which the vibration at 189 cm⁻¹ (63% O and 35% Li, by kinetic energy) gives −0.56.", "A plate's most nearly longitudinal thickness vibration has a coupling k² of up to 2.4%, with the plate's normal along (x, y, z) = (0.23, 0.93, 0.28). Along it, the static permittivity with the cell held is 11.5, and the stiffness against stretching is 166 GPa. A shear thickness vibration's k² is up to 6.8%, with the normal along (x, y, z) = (−0.29, 0.96, 0.03).", "In a film that its substrate holds in the plane, the transverse coefficient e₃₁,f, which is the charge on its faces for a stretch in the plane, is up to 0.81 C/m² in size, with the film's normal along (x, y, z) = (0.24, 0.97, 0.00). The harvesting figure e₃₁,f²/ε is up to 6.3 GPa, with the normal along (x, y, z) = (0.24, 0.97, 0.00), where the film's relative permittivity is 11.6.", "In size, the largest longitudinal d is 6.4 pC/N, along (x, y, z) = (0.22, 0.93, 0.28). The largest voltage coefficient g of a plate with electrodes on its faces, which is d over the free crystal's permittivity, both along its normal, is 58.8 mV m/N, along (x, y, z) = (0.22, 0.94, 0.25). The largest shear coefficient of any cut is 12.3 pC/N in size, with the field along (x, y, z) = (0.69, 0.73, 0.00), and the shear in a plane that contains the field. The hydrostatic coefficient, which is the polarisation that an equal pressure on all sides gives, is 1.0 pC/N in size. For a field along the polar axis, in whichever sense gives the larger result, the least of the three principal strain coefficients is 0.0 pC/N. That is no further from zero than its error of 0.8 pC/N, so its sign isn't settled."]}, "run_times": {"this_property": ["r²SCAN DFPT Γ-point phonons, permittivity and Born charges with their ground state (14 atoms, 4×4×4 k-mesh, 4×4×4 k-mesh for the field's response in a reduced basis): 3.1 min on 16 vCPUs (AMD EPYC).", "r²SCAN single point with Berry-phase polarisation, 5 runs (14 atoms, 5×5×5 k-mesh): 7 to 14 s each on 4 vCPUs (AMD EPYC), summing to 61 s.", "Together these used 54 vCPU-minutes."]}}